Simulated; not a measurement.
{"formula": "HfPt9Zn2", "space_group": "P4/mmm", "property": "optical response and colour of a metal", "method": {"name": "r²SCAN", "program": "dft", "known_error": "In our tests on 21 metals, its reflectance near 633 nm missed the measured one by 4 percentage points in the median, but by 19 to 28 in copper, TiN and AuAl₂, and in an earlier test by 38 in VN."}, "notes": ["The spectrum is that of independent particles, without local fields or spin–orbit coupling. The free electrons' damping isn't calculated, but taken as 0.1 eV. The transitions between bands are smeared by 0.1 eV, and their lifetimes, which would smooth peaks and dips, are left out.", "A reflectance is a flat surface's at normal incidence, and the colour is that of its mirror reflection in daylight. They and ε are means over polarisations. The film is free-standing and has that mean ε, and the sunlight is AM1.5G. The sphere is far smaller than the wavelength, and a value for a range is a mean over photon energy. The dip is the lowest clear local minimum from 390 to 750 nm, and its place is only rough.", "The lowest plasmon is taken as the first energy at which ε₁ rises through zero with an ε₂ under 2, or under 5 if that zero is sharp."], "structure": {"cell": {"a": 3.945, "c": 11.724}, "sites": [["Hf", "1a", 0, 0, 0], ["Pt", "1c", 0.5, 0.5, 0], ["Pt", "2e", 0, 0.5, 0.5], ["Pt", "2h", 0.5, 0.5, 0.3357], ["Pt", "4i", 0, 0.5, 0.1711], ["Zn", "2g", 0, 0, 0.3405]], "relaxed_in": "r²SCAN", "starting_structure": "a calculated one from the Alexandria database"}, "values": {"unscreened_plasma_energy_of_free_electrons_eV": 4.62, "least_unscreened_plasma_energy_over_polarisations_eV": 3.65, "polarisation_of_plasmon_and_onset": "across c", "lowest_plasmon_eV": null, "interband_onset_eV": null, "reflectance_percent": {"450 nm": 67, "550 nm": 60, "633 nm": 54, "650 nm": 53}, "permittivity_at_633_nm": {"ε1": 12, "ε2": 27}, "dip_in_reflectance": {"wavelength_nm": 700, "reflectance_percent": 51}, "interband_ε2": {"0.5 eV": 50, "0.75 eV": 40, "1 eV": 39, "1.25 eV": 29, "1.5 eV": 23, "2 eV": 29, "3 eV": 16, "5 eV": 8.6}, "colour_CIELAB": {"L*": 82, "a*": -3, "b*": -6, "C*": 7}, "sunlight_absorbed_by_an_opaque_piece_percent": 38, "daylight_through_a_10_nm_film_percent": 12, "width_of_hyperbolic_range_eV": 0.0, "absorption_of_a_small_sphere_in_water_um2_per_um3": {"400 to 700 nm": 9.6, "700 to 1350 nm": 5.0}, "mean_interband_ε2_from_800_to_2500_nm": 35}, "ground_state": {"method": "r²SCAN", "program": "dft", "energy_above_hull_meV_per_atom": 7, "magnetic_order": "none"}, "notes_on_the_results": {"notes": ["The free electrons' plasma energy is 4.62 eV (5.0 across c and 3.6 along c). The plasmon is given for light polarised across c, where the crystal conducts best. That polarisation's ε₁ first rises through zero at 1.39 eV, but with an ε₂ of 24 that is too damped to count as a plasmon. That polarisation has no plasmon up to 24 eV.", "Up to 8 eV, the mean ε₂ of the transitions between bands has a local peak of 39 at 2.4 eV. For light polarised across c, the ε₂ of the transitions between bands is already over 1 at 0.3 eV, the lowest energy that is looked at, so no onset is given.", "Between 0.5 and 5 eV, a small sphere of it in water absorbs with its most prominent peak at 1.64 eV, where its cross-section for each volume is 6.9 μm² per μm³ and ε is 3.7 + 23i for the polarisation that absorbs most. By 5 eV that cross-section has risen further, to 62. The sphere's plasmon needs ε₁ near −3.5 and a small ε₂.", "From 7.53 eV to 7.85 eV, ε₁ is negative for one polarisation and positive for another, and that is the widest of several such stretches. But to count as hyperbolic it has to be larger in size than ε₂ in both, and no such range is 0.05 eV wide. Within that stretch it comes nearest at 7.68 eV, where ε is 0.17 + 4.9i across c and −0.43 + 4.8i along c."]}, "run_times": {"this_property": ["r²SCAN single point with independent-particle optics (12 atoms, 324 k-points, 162-point k-mesh for the optics, 214 bands, k·p interpolation between the k-points): 3.6 min on 4 vCPUs (AMD EPYC)."]}}